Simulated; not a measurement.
{"series": "Core levels after adsorption of the methylaluminium chlorides on Ru(0001), with a quarter layer of O in hcp hollows (2×2)", "what_changes": "the number of Cl", "about": "These values are gathered from the members' own records, and the series may have further members that aren't given here. A pair of members is compared in the methods that have both. The methods disagree on it if two put it in opposite orders, each by more than any stated margin, and it's otherwise too close to tell if one is within that margin. Signs are counted likewise. A percentage is null where the mean size is within the margin. Agreement between methods doesn't show that they're right.", "quantities": [{"quantity": "Al 2p3/2 binding energy from the Fermi level, in eV", "methods_and_checks": ["Plane-wave PAW DFT in VASP 6.6.1, as the difference of total energies with and without a core hole, corrected on a surface for the hole's periodic images. Each functional takes the same structure, which r²SCAN+rVV10 in our DFT code relaxed, mostly from a learned potential's proposal. Each element's binding energies are tied to one measured line, so the functionals' agreement on their size shows little, and it's their changes between members that test them. The runs have a frozen core, and on our test molecules r²SCAN's 2p shifts of Al, Si, P and S were on average 6 to 7% larger than all-electron PySCF's, by up to 0.6 eV, and some metals' were off by as large a share or more. A small shift whose initial- and final-state parts nearly cancel can be off by a larger one. A member with unlike atoms of an element gives the sort that its note names. Unless the quantity names an element, that atom can be of another element from one member to the next, as the one that binds comes first. Outside metals each face has its own zero, its vacuum level, so a change of binding energy between faces includes that of their potentials, and spectra wouldn't show it as it stands. Members can differ in their site and coverage, and their own records have the known errors."], "members": [{"member": "AlMe3", "note": "2p3/2 of Al in AlMe3, bonded to 2 C, and to O and Ru of the surface; its own record has a doubt; its sort is unchecked against measurements", "r²SCAN": 73.41, "RPBE": 73.41, "PBEsol": 73.31}, {"member": "AlMe2Cl", "note": "2p3/2 of Al in AlMe2Cl, bonded to 2 C and Cl, and to O of the surface; its sort is unchecked against measurements", "r²SCAN": 72.87, "RPBE": 72.92, "PBEsol": 72.76}, {"member": "AlMeCl2", "note": "2p3/2 of Al in AlMeCl2, bonded to C and 2 Cl, and to O of the surface; its sort is unchecked against measurements", "r²SCAN": 74.19, "RPBE": 74.15, "PBEsol": 74.02}, {"member": "AlCl3", "note": "2p3/2 of Al in AlCl3, bonded to 3 Cl, and to O of the surface; its sort is unchecked against measurements", "r²SCAN": 74.42, "RPBE": 74.34, "PBEsol": 74.17}], "agreement": {"margin": 0.1, "all methods": {"on_each_member's_sign": {"agree": 4, "disagree": 0}, "on_each_pair's_order": {"agree": 6, "disagree": 0}}, "RPBE against r²SCAN": {"on_each_member's_sign": {"agree": 4, "disagree": 0}, "on_each_pair's_order": {"agree": 6, "disagree": 0}, "mean_difference": -0.0175, "mean_absolute_difference_as_percent_of_the_mean_size": 0.1, "mean_absolute_difference_in_changes_between_members_as_percent_of_their_mean_size": 7.9}, "PBEsol against r²SCAN": {"on_each_member's_sign": {"agree": 4, "disagree": 0}, "on_each_pair's_order": {"agree": 6, "disagree": 0}, "mean_difference": -0.157, "mean_absolute_difference_as_percent_of_the_mean_size": 0.2, "mean_absolute_difference_in_changes_between_members_as_percent_of_their_mean_size": 9.4}}}, {"quantity": "shift of the named atom's line from the free molecule's, in eV", "methods_and_checks": ["Plane-wave PAW DFT in VASP 6.6.1, as the difference of total energies with and without a core hole, corrected on a surface for the hole's periodic images. Each functional takes the same structure, which r²SCAN+rVV10 in our DFT code relaxed, mostly from a learned potential's proposal. Each element's binding energies are tied to one measured line, so the functionals' agreement on their size shows little, and it's their changes between members that test them. The runs have a frozen core, and on our test molecules r²SCAN's 2p shifts of Al, Si, P and S were on average 6 to 7% larger than all-electron PySCF's, by up to 0.6 eV, and some metals' were off by as large a share or more. A small shift whose initial- and final-state parts nearly cancel can be off by a larger one. A member with unlike atoms of an element gives the sort that its note names. Unless the quantity names an element, that atom can be of another element from one member to the next, as the one that binds comes first. Outside metals each face has its own zero, its vacuum level, so a change of binding energy between faces includes that of their potentials, and spectra wouldn't show it as it stands. Members can differ in their site and coverage, and their own records have the known errors."], "members": [{"member": "AlMe3", "note": "2p3/2 of Al in AlMe3, bonded to 2 C, and to O and Ru of the surface; counted from free AlMe3's Al bonded to 3 C; its own record has a doubt; its sort is unchecked against measurements", "r²SCAN": -0.72, "RPBE": -0.85, "PBEsol": -0.71}, {"member": "AlMe2Cl", "note": "2p3/2 of Al in AlMe2Cl, bonded to 2 C and Cl, and to O of the surface; counted from free AlMe2Cl's Al bonded to 2 C and Cl; its sort is unchecked against measurements", "r²SCAN": -2.37, "RPBE": -2.4, "PBEsol": -2.3}, {"member": "AlMeCl2", "note": "2p3/2 of Al in AlMeCl2, bonded to C and 2 Cl, and to O of the surface; counted from free AlMeCl2's Al bonded to C and 2 Cl; its sort is unchecked against measurements", "r²SCAN": -2.14, "RPBE": -2.19, "PBEsol": -2.07}, {"member": "AlCl3", "note": "2p3/2 of Al in AlCl3, bonded to 3 Cl, and to O of the surface; counted from free AlCl3's Al bonded to 3 Cl; its sort is unchecked against measurements", "r²SCAN": -3.01, "RPBE": -3.03, "PBEsol": -2.94}], "agreement": {"margin": 0.1, "all methods": {"on_each_member's_sign": {"agree": 4, "disagree": 0}, "on_each_pair's_order": {"agree": 6, "disagree": 0}}, "RPBE against r²SCAN": {"on_each_member's_sign": {"agree": 4, "disagree": 0}, "on_each_pair's_order": {"agree": 6, "disagree": 0}, "mean_difference": -0.0575, "mean_absolute_difference_as_percent_of_the_mean_size": 2.8, "mean_absolute_difference_in_changes_between_members_as_percent_of_their_mean_size": 4.9}, "PBEsol against r²SCAN": {"on_each_member's_sign": {"agree": 4, "disagree": 0}, "on_each_pair's_order": {"agree": 6, "disagree": 0}, "mean_difference": 0.055, "mean_absolute_difference_as_percent_of_the_mean_size": 2.7, "mean_absolute_difference_in_changes_between_members_as_percent_of_their_mean_size": 2.5}}}, {"quantity": "C 1s binding energy from the Fermi level, in eV", "methods_and_checks": ["Plane-wave PAW DFT in VASP 6.6.1, as the difference of total energies with and without a core hole, corrected on a surface for the hole's periodic images. Each functional takes the same structure, which r²SCAN+rVV10 in our DFT code relaxed, mostly from a learned potential's proposal. Each element's binding energies are tied to one measured line, so the functionals' agreement on their size shows little, and it's their changes between members that test them. The runs have a frozen core, and on our test molecules r²SCAN's 2p shifts of Al, Si, P and S were on average 6 to 7% larger than all-electron PySCF's, by up to 0.6 eV, and some metals' were off by as large a share or more. A small shift whose initial- and final-state parts nearly cancel can be off by a larger one. A member with unlike atoms of an element gives the sort that its note names. Unless the quantity names an element, that atom can be of another element from one member to the next, as the one that binds comes first. Outside metals each face has its own zero, its vacuum level, so a change of binding energy between faces includes that of their potentials, and spectra wouldn't show it as it stands. Members can differ in their site and coverage, and their own records have the known errors."], "members": [{"member": "AlMe3", "note": "1s of C in AlMe3, bonded to 3 H, and to Ru of the surface; its own record has a doubt; its sort is unchecked against measurements", "r²SCAN": 283.71, "RPBE": 283.78, "PBEsol": 283.81}, {"member": "AlMe2Cl", "note": "1s of C in AlMe2Cl, bonded to 3 H and Al; its sort is unchecked against measurements", "r²SCAN": 282.78, "RPBE": 282.92, "PBEsol": 282.83}, {"member": "AlMeCl2", "note": "1s of C in AlMeCl2, bonded to 3 H and Al; its own record has a doubt; its sort is unchecked against measurements. With a hole in every cell the work function is under 2 eV, so the species probably draws too many electrons.", "r²SCAN": 283.67, "RPBE": 283.85, "PBEsol": 283.77}], "agreement": {"margin": 0.1, "all methods": {"on_each_member's_sign": {"agree": 3, "disagree": 0}, "on_each_pair's_order": {"agree": 2, "disagree": 0, "too_close_to_tell": 1}}, "RPBE against r²SCAN": {"on_each_member's_sign": {"agree": 3, "disagree": 0}, "on_each_pair's_order": {"agree": 2, "disagree": 0, "too_close_to_tell": 1}, "mean_difference": 0.13, "mean_absolute_difference_as_percent_of_the_mean_size": 0.0, "mean_absolute_difference_in_changes_between_members_as_percent_of_their_mean_size": 11.8}, "PBEsol against r²SCAN": {"on_each_member's_sign": {"agree": 3, "disagree": 0}, "on_each_pair's_order": {"agree": 2, "disagree": 0, "too_close_to_tell": 1}, "mean_difference": 0.0833, "mean_absolute_difference_as_percent_of_the_mean_size": 0.0, "mean_absolute_difference_in_changes_between_members_as_percent_of_their_mean_size": 5.4}}}, {"quantity": "shift from the substrate's own line, of a surface atom that the species has changed, in eV", "methods_and_checks": ["Plane-wave PAW DFT in VASP 6.6.1, as the difference of total energies with and without a core hole, corrected on a surface for the hole's periodic images. Each functional takes the same structure, which r²SCAN+rVV10 in our DFT code relaxed, mostly from a learned potential's proposal. Each element's binding energies are tied to one measured line, so the functionals' agreement on their size shows little, and it's their changes between members that test them. The runs have a frozen core, and on our test molecules r²SCAN's 2p shifts of Al, Si, P and S were on average 6 to 7% larger than all-electron PySCF's, by up to 0.6 eV, and some metals' were off by as large a share or more. A small shift whose initial- and final-state parts nearly cancel can be off by a larger one. A member with unlike atoms of an element gives the sort that its note names. Unless the quantity names an element, that atom can be of another element from one member to the next, as the one that binds comes first. Outside metals each face has its own zero, its vacuum level, so a change of binding energy between faces includes that of their potentials, and spectra wouldn't show it as it stands. Members can differ in their site and coverage, and their own records have the known errors."], "members": [{"member": "AlMe3", "note": "3d5/2 of surface Ru bonded to O and 9 Ru, and to C of the species; its own record has a doubt; its sort is unchecked against measurements", "r²SCAN": 0.09, "RPBE": 0.08, "PBEsol": 0.07}, {"member": "AlMe2Cl", "note": "3d5/2 of surface Ru bonded to 9 Ru, and to Cl of the species; its sort is unchecked against measurements", "r²SCAN": -0.32, "RPBE": -0.29, "PBEsol": -0.26}, {"member": "AlMeCl2", "note": "3d5/2 of surface Ru bonded to 9 Ru, and to Cl of the species; its sort is unchecked against measurements", "r²SCAN": -0.39, "RPBE": -0.36, "PBEsol": -0.33}, {"member": "AlCl3", "note": "3d5/2 of surface Ru bonded to 9 Ru, and to Cl of the species; its sort is unchecked against measurements", "r²SCAN": -0.34, "RPBE": -0.31, "PBEsol": -0.28}], "agreement": {"margin": 0.1, "all methods": {"on_each_member's_sign": {"agree": 3, "disagree": 0, "too_close_to_tell": 1}, "on_each_pair's_order": {"agree": 3, "disagree": 0, "too_close_to_tell": 3}}, "RPBE against r²SCAN": {"on_each_member's_sign": {"agree": 3, "disagree": 0, "too_close_to_tell": 1}, "on_each_pair's_order": {"agree": 3, "disagree": 0, "too_close_to_tell": 3}, "mean_difference": 0.02, "mean_absolute_difference_as_percent_of_the_mean_size": 8.8, "mean_absolute_difference_in_changes_between_members_as_percent_of_their_mean_size": 8.2}, "PBEsol against r²SCAN": {"on_each_member's_sign": {"agree": 3, "disagree": 0, "too_close_to_tell": 1}, "on_each_pair's_order": {"agree": 3, "disagree": 0, "too_close_to_tell": 3}, "mean_difference": 0.04, "mean_absolute_difference_as_percent_of_the_mean_size": 17.5, "mean_absolute_difference_in_changes_between_members_as_percent_of_their_mean_size": 16.4}}}, {"quantity": "Cl 2p3/2 binding energy from the Fermi level, in eV", "methods_and_checks": ["Plane-wave PAW DFT in VASP 6.6.1, as the difference of total energies with and without a core hole, corrected on a surface for the hole's periodic images. Each functional takes the same structure, which r²SCAN+rVV10 in our DFT code relaxed, mostly from a learned potential's proposal. Each element's binding energies are tied to one measured line, so the functionals' agreement on their size shows little, and it's their changes between members that test them. The runs have a frozen core, and on our test molecules r²SCAN's 2p shifts of Al, Si, P and S were on average 6 to 7% larger than all-electron PySCF's, by up to 0.6 eV, and some metals' were off by as large a share or more. A small shift whose initial- and final-state parts nearly cancel can be off by a larger one. A member with unlike atoms of an element gives the sort that its note names. Unless the quantity names an element, that atom can be of another element from one member to the next, as the one that binds comes first. Outside metals each face has its own zero, its vacuum level, so a change of binding energy between faces includes that of their potentials, and spectra wouldn't show it as it stands. Members can differ in their site and coverage, and their own records have the known errors."], "members": [{"member": "AlMe2Cl", "note": "2p3/2 of Cl in AlMe2Cl, bonded to Al, and to Ru of the surface; its sort is unchecked against measurements", "r²SCAN": 198.41, "RPBE": 198.47, "PBEsol": 198.45}, {"member": "AlMeCl2", "note": "2p3/2 of Cl in AlMeCl2, bonded to Al, and to Ru of the surface; its sort is unchecked against measurements", "r²SCAN": 198.83, "RPBE": 198.85, "PBEsol": 198.83}, {"member": "AlCl3", "note": "2p3/2 of Cl in AlCl3, bonded to Al, and to Ru of the surface; its sort is unchecked against measurements", "r²SCAN": 198.78, "RPBE": 198.82, "PBEsol": 198.8}], "agreement": {"margin": 0.1, "all methods": {"on_each_member's_sign": {"agree": 3, "disagree": 0}, "on_each_pair's_order": {"agree": 2, "disagree": 0, "too_close_to_tell": 1}}, "RPBE against r²SCAN": {"on_each_member's_sign": {"agree": 3, "disagree": 0}, "on_each_pair's_order": {"agree": 2, "disagree": 0, "too_close_to_tell": 1}, "mean_difference": 0.04, "mean_absolute_difference_as_percent_of_the_mean_size": 0.0, "mean_absolute_difference_in_changes_between_members_as_percent_of_their_mean_size": 9.5}, "PBEsol against r²SCAN": {"on_each_member's_sign": {"agree": 3, "disagree": 0}, "on_each_pair's_order": {"agree": 2, "disagree": 0, "too_close_to_tell": 1}, "mean_difference": 0.02, "mean_absolute_difference_as_percent_of_the_mean_size": 0.0, "mean_absolute_difference_in_changes_between_members_as_percent_of_their_mean_size": 9.5}}}]}